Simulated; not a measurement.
{"formula": "YCo4As2", "space_group": "P4_2/mnm", "property": "electric field gradients and quadrupole couplings", "method": {"name": "r²SCAN", "program": "dft", "known_error": "In our tests on 74 crystals, none a known magnet or with a U, 83 quadrupole couplings lay typically 10% from the measured ones, but small ones can be far off, and in four salts with nearly degenerate d orbitals Fe's Mössbauer splittings were mostly 1.6 to 3 times too large."}, "notes": ["The gradients are for atoms at rest. Vzz is the tensor's principal value of largest size. A coupling is the size of eQVzz/h, for the isotope's tabulated quadrupole moment Q (Stone, IAEA, INDC(NDS)-0833, 2021).", "The gradients are those of the magnetic state, whose order, uneven filling of the orbitals or slight distortion can give a site a gradient or an asymmetry that the structure's symmetry forbids. Where it makes a site's atoms differ, the largest is given. An NQR line leaves out the hyperfine field of that order, which would split it.", "The remaining notes are on the crystal's structure and ground state.", "r²SCAN puts the magnetic metals Cr, Fe and Co too low in energy beside many of their compounds, so one that has been made can seem unstable, most of all where that element is among its competing phases.", "r²SCAN can give a metal moments that are too large, or that the real one lacks, and can choose the wrong order."], "caution": "Some of these results are doubtful; see the notes after them.", "values": {"sites": {"Y": {"Vzz_1e21_V_per_m2": -3.17, "asymmetry": 0.39}, "Co": {"Vzz_1e21_V_per_m2": -1.47, "asymmetry": 0.93, "isotope": "59Co", "quadrupole_coupling_size_MHz": 14.9, "highest_NQR_line_MHz": 2.89}, "As": {"Vzz_1e21_V_per_m2": -5.73, "asymmetry": 0.91, "Vzz_axis": "at right angles to c", "isotope": "75As", "quadrupole_coupling_size_MHz": 43.1, "highest_NQR_line_MHz": 24.3}}}, "structure": {"cell": {"a": 7.229, "c": 3.796}, "sites": [["Y", "2a", 0, 0, 0], ["Co", "8i", 0.148, 0.5848, 0], ["As", "4f", 0.2825, 0.2825, 0]], "relaxed_in": "r²SCAN", "starting_structure": "a guess, made by putting other elements into another crystal's structure, and relaxing or resizing it with learned potentials"}, "ground_state": {"method": "r²SCAN", "program": "dft", "energy_above_hull_meV_per_atom": 107, "magnetic_order": "ferromagnetic"}, "notes_on_the_results": {"notes": ["By Löwdin's projections, As's p orbital along the axis of Vzz holds 1.38 electrons, and the two across it 1.32 each on average. These counts move charge from anions to cations, so they compare only between sites with like neighbours, and to about 0.03 electron. In our tests an imbalance of under 0.2 electron followed the gradient poorly.", "At Y and Co, a coarser mesh of k-points may change the gradient by up to a quarter, or by 0.04 × 10²¹ V/m² where it is small.", "Where the asymmetry is near 1, Vzz's sign and axis say little."]}, "run_times": {"this_property": ["r²SCAN single point with electric field gradients, 2 runs (14 atoms, spin-polarised): 56 s (448 k-points) and 91 s (980 k-points) on 16 vCPUs (Intel Xeon).", "r²SCAN single point (14 atoms, 448 k-points, spin-polarised): 57 s on 16 vCPUs (Intel Xeon).", "Together these used 54 vCPU-minutes."]}}